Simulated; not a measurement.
{"formula": "TiV2Al3", "space_group": "Cmmm", "property": "orbital make-up of the electronic states", "method": {"name": "r²SCAN, with Löwdin's projections of the states", "program": "our DFT code", "known_error": "In our tests on 61 crystals, our DFT code and VASP agreed within 0.05 eV on a centre and 1 point on a share nine times in ten, but another choice of orbitals often changes a share by 10 to 60% of itself, and typically moves a centre by 0.1 eV, or by 0.3 for an early metal's d and 0.7 for a metal's p."}, "notes": ["Our DFT code projects the states on free atoms' orbitals, made orthogonal by Löwdin's method, and our own script averages over energy, so counts and shares are approximate.", "A shell's centre is the mean energy of the middle 80% of its filled states, over all its element's atoms, and its marks are the means around their 10% and 90% points. Its count includes its share of the bonds, so a formally empty shell has one too.", "Energies are from the Fermi level, and states are counted down to −17 eV. A shell may have gaps between its marks, so its centre is a mean and needn't be a level. Weight in a distant band can pull a mark far out, and the centre too.", "Densities of states are of both spins, and are converged to about 5%, except beside narrow peaks and in dips. Those at the Fermi level are averaged over about 0.1 eV, so beside a steep edge they take in its tail.", "The rest of the states lies in shells that aren't named, such as most elements' outer s, or in no orbital, as between the atoms. Most metals' empty p shells aren't projected on, so their neighbours' counts and shares take in part of that weight.", "The remaining notes are on the crystal's structure and ground state.", "r²SCAN's large moments on V made several metals' volumes over 5% too large in our tests."], "caution": "The crystal's structure or ground state is in some doubt; see the notes after the results.", "structure": {"cell": {"a": 3.949, "b": 11.65, "c": 3.961}, "sites": [["Ti", "2a", 0, 0, 0], ["V", "4i", 0, 0.3261, 0], ["Al", "2c", 0.5, 0, 0.5], ["Al", "4j", 0, 0.1668, 0.5]], "relaxed_in": "r²SCAN", "starting_structure": "a calculated one from the Alexandria database"}, "values": {"filled_shells": {"Ti 3d": {"electrons_per_atom": 3.0, "centre_eV": -1.67, "lower_mark_eV": -4.2, "upper_mark_eV": -0.5}, "V 3d": {"electrons_per_atom": 3.9, "centre_eV": -1.78, "lower_mark_eV": -3.8, "upper_mark_eV": -0.6}, "Al 3p": {"electrons_per_atom": 2.4, "centre_eV": -3.43, "lower_mark_eV": -7.1, "upper_mark_eV": -1.2}}, "states_at_the_fermi_level_per_eV_per_atom": 0.48, "mean_states_per_eV_per_atom_in_ranges_from_the_fermi_level": {"−1.5 to 0 eV": 0.68, "−0.3 to 0 eV": 0.45, "0 to 0.3 eV": 0.44, "0 to 1.5 eV": 0.84}, "shares_at_the_fermi_level_percent": {"V 3d": 51, "Ti 3d": 23, "Al 3p": 18, "the rest": 9}, "states_at_the_fermi_level_per_eV_per_atom_of_its_element": {"Ti 3d": 0.65, "V 3d": 0.73, "Al 3p": 0.17}}, "ground_state": {"method": "r²SCAN", "program": "our DFT code", "energy_above_hull_meV_per_atom": 20, "magnetic_order": "antiferromagnetic"}, "notes_on_the_results": {"notes": ["Within 1.5 eV of the Fermi level the density of states, per eV and atom and averaged over about 0.1 eV, is highest (1.16) at +1.15 eV. Within 1.5 eV of the Fermi level it is lowest (0.38) at −0.45 eV.", "The remaining notes are on the crystal's structure and ground state.", "Only some starts reach its moments, and DFT often gives such a metal moments that the real one lacks, so this one's may not be real."]}, "run_times": {"this_property": ["Our DFT code, r²SCAN single point with density of states (12 atoms, 10×10×10 k-mesh, 18×18×18 k-mesh for the density of states, spin-polarised): 80 s on 16 vCPUs (AMD EPYC)."]}}